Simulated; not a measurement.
{"property": "binding of a point defect to a dislocation", "host": "SiC", "host_structure": "zinc-blende", "dislocation": "Lomer edge dislocation", "burgers_vector": "1/2⟨110⟩, 3.08 Å long", "line": "⟨110⟩", "glide_plane": "{001}", "core": "C core", "form": "5/7 ring (rings as seen along the line)", "defect": "O in place of C", "series": ["Substitutes for C, and its vacancy, at the Lomer edge dislocation (C core) in 3C-SiC, by defect", "O in place of C at the dislocations of 3C-SiC, by dislocation"], "definition": "The defect's energy in the perfect crystal less that at its best place found at the core, each over the same cell without it, so that a positive value means attraction. The defect is defined by the atoms added and removed, and may take any shape. The main value has the Fermi level at the middle of each method's own gap, and on each side the charge that HSE06 makes stable there, among those found. The cores' own bands keep their filling.", "cell": "A periodic cell of 560 atoms, 12.3 Å long along the line, has two straight dislocations of opposite sign. Each lies 15 Å from the nearest other, and the cell was strained to cancel its mean stress, except along the line. The two cores are chemically unlike. One dislocation takes the defect.", "method": "Plane-wave PAW DFT in our DFT code, at 0 K, with no vibrations or spin–orbit coupling. Every run has a cutoff of 330 eV (the middle of its fade, and below the program's default for many elements) and Gaussian smearing of 0.01 eV. r²SCAN relaxed the structures, at its own lattice. The values in HSE06 and a dielectric-dependent r²SCAN hybrid (15.3% exact exchange, which is 1/ε∞ in r²SCAN) are single points on those. Each supercell's energy follows our DFT code's search for lower electronic states, magnetic ones included. The reference is a perfect supercell of 576 atoms with the same length along the line. Forces are under 0.02 eV/Å, at the k-point (¼, ¼, ¼). Charged cells have Kumagai and Oba's correction, with r²SCAN's static permittivity (a mean of 9.8), and the two cells are aligned by the potential at the atoms farthest from the cores. A charge counts only where our own test finds its carriers bound to the defect, and not spread through the cell or along a core. A carrier that only a hybrid's own relaxation would trap is missed.", "search": "At the core the learned potential PET-MAD made 55 relaxations, from unlike sites and from random leaps. At each charge of the main search another learned potential relaxed 33 starts. DFT relaxed 18 structures: the lowest of those and some sites picked for their strain or bonding, and at other charges its own lowest and some with a bond opened. The perfect crystal was searched likewise, with 9 in DFT.", "known_errors": "This kind of calculation missed its small check against measurements. In Si, r²SCAN binds neutral O 44% and neutral B 90% more strongly than measured, and neutral Au 53% more weakly, though measurements average over sites. A weaker check of sites, mostly against images of nitride alloys, passed with 9 of 10: in eight cases in GaN, AlN and diamond (four from one experiment) r²SCAN puts the solute on the observed side of the core, as its size alone would, and in GaN it picks the dislocation that gathers more Al, but not the one that gathers more Mg. Binding energies in other hosts, and the charge levels, are unchecked. In 15 repeats, a cell with 1.8 times the atoms changed r²SCAN's binding by 0.025 eV (3%) on average, and by up to 0.08 eV (20%) for a charged dopant in GaAs. In 5, a longer line changed it by 0.016 eV (1%) on average. In 29 random cases, two searches from different seeds, one twice as wide and neither with exchanges of atoms, gave main values within 0.05 eV in 25. For a vacancy and an interstitial in SiC they differed by 0.6 and 0.7 eV (19 and 66%). In 6 cases the energy at some charge differed by over 0.1 eV, so the other charges and the levels are less sure. On 67 bindings in 14 semiconductors, r²SCAN in VASP differed by 0.024 eV (2%) on average, and at most by 0.18 eV (43%), for Cu in InP. That leaves out five in which VASP ended in another spin state, and those in which it gave no value. In 58 tests of r²SCAN, PBEsol and RPBE on small cells, these settings gave forces within 0.5% of those at 600 eV with the default cores.", "doubts": ["Some of these results are doubtful; see the notes after them."], "charge": {"at_the_core": 2, "in_the_perfect_crystal": 2}, "binding_energy_eV": {"r²SCAN": 1.17, "HSE06": 1.22, "dielectric-dependent r²SCAN hybrid": 1.21}, "by_charge": {"+2": {"r²SCAN at the core": "4 Si at 1.83–1.95 Å, 0.0 μB", "r²SCAN in the perfect crystal": "4 Si at 2.00–2.01 Å, 0.0 μB", "binding_eV": {"r²SCAN": 1.17, "HSE06": 1.22}}, "+1": {"r²SCAN in the perfect crystal": "4 Si at 2.00–2.02 Å, 1.0 μB"}, "0": {"r²SCAN at the core": "3 Si at 1.74–1.80 Å, 0.0 μB", "r²SCAN in the perfect crystal": "4 Si at 2.01–2.03 Å, 0.0 μB", "binding_eV": {"r²SCAN": 1.79, "HSE06": 1.8}}, "−2": {"r²SCAN at the core": "leaves electrons in a band", "r²SCAN in the perfect crystal": "leaves electrons in a band"}}, "charge_levels": {"about": "Transitions between the charges that count, in eV above the perfect crystal's valence edge, so with no shallow, hydrogen-like ones. HSE06 has only the charges that r²SCAN makes stable in or near its gap, at the core or in the crystal. The core's are given only within the window in which the clean core stays neutral, as judged by the clean array's bands and by opening a bond to trap two carriers.", "r²SCAN": {"crystal's_gap": 1.72, "in_the_perfect_crystal": {"+2/+1": 1.43, "+1/0": 1.69}, "window": [0.34, 1.66], "at_the_core": {"+2/+1": 1.07, "+1/0": 1.43}, "binding_eV_with_the_Fermi_level_at_the_window's_ends": [1.17, 1.76]}, "HSE06": {"crystal's_gap": 2.23, "in_the_perfect_crystal": {"+2/+1": 1.88, "+1/0": 2.18}, "window": [0.34, 2.18], "at_the_core": {"+2/+1": 1.57, "+1/0": 1.91}, "binding_eV_with_the_Fermi_level_at_the_window's_ends": [1.22, 1.8]}}, "structures_in_r²SCAN": {"about": "Of the main states. Atoms are given in Å from the guest, with z along the line, and at the core y normal to {001}. The crystal's nearest neighbours are 1.89 Å apart. A Löwdin charge depends on its basis, and suits only a comparison of the two places.", "clean_core": {"period_ang": 3.08, "in_6.16_ang_of_line": {"rings_of_3_4_5_or_7_atoms": {"5": 4, "7": 4}, "atoms_without_their_four_usual_neighbours": {"C bonded to 1 C and 3 Si": 4}}, "shortest_and_longest_bonds_ang": {"Si–C": [1.79, 2.07], "C–C": [1.64, 1.64]}, "least_and_greatest_bond_angle_deg": [92, 129]}, "at_the_core": {"ang_from_the_core's_middle": 2.6, "side": "the extra half-plane's (compressed)", "clean_site's_Voronoi_volume_percent_over_the_crystal's": -13.3, "clean_site's_neighbours": {"Si": 4}, "electron's_potential_energy_at_the_clean_site_over_the_far_atoms'_eV": 0.85, "nearest_atoms": "4 Si at 1.83–1.95 Å", "ang_off_its_site": 0.05, "host_atoms_that_moved_over_0.3_bonds": 0, "Lowdin_charge_e": -0.67, "moment_added_to_the_cell_muB": 0.0, "charge_correction_eV": 0.4, "atoms": ["O 0.00 0.00 0.00", "Si 1.34 -1.25 0.00", "Si -1.34 -1.25 0.00", "Si 0.00 1.06 -1.64", "Si 0.00 1.06 1.64", "C -0.82 -2.18 1.53", "C 0.82 -2.18 1.53", "C 0.82 -2.18 -1.53", "C -0.82 -2.18 -1.53", "C 2.80 -0.22 0.00", "C -2.80 -0.22 0.00", "C -1.52 1.97 -1.52", "C 1.52 1.97 -1.52", "C -1.52 1.97 1.52", "C 1.52 1.97 1.52", "C 0.00 0.03 -3.08", "C 0.00 0.03 3.08", "Si -1.54 3.02 0.00", "Si 1.54 3.02 0.00"]}, "in_the_perfect_crystal": {"nearest_atoms": "4 Si at 2.00–2.01 Å", "ang_off_its_site": 0.0, "host_atoms_that_moved_over_0.3_bonds": 0, "Lowdin_charge_e": -0.68, "moment_added_to_the_cell_muB": 0.0, "charge_correction_eV": 0.39, "atoms": ["O 0.00 0.00 0.00", "Si -0.94 0.67 -1.63", "Si -0.94 0.67 1.64", "Si 0.00 -2.01 0.00", "Si 1.90 0.67 0.00", "C -2.65 -0.01 -1.52", "C -0.88 2.50 -1.52", "C -2.65 -0.01 1.53", "C -0.88 2.50 1.53", "C -1.77 -2.50 0.00", "C 0.01 -0.01 -3.06", "C 0.89 -2.50 -1.53", "C 1.76 2.50 0.00", "C 2.65 -0.01 -1.53", "C 0.89 -2.50 1.54", "C 2.65 -0.01 1.54", "C 0.01 -0.01 3.06"]}}, "notes_on_the_results": {"doubts": ["So whatever happens over about 5 Å from a core may owe more to the cell than to a lone dislocation."]}, "run_times": ["r²SCAN relaxation of the host alone in the dipole's cell, with a search for lower electronic states, in our DFT code (560 atoms): 261 s on 16 vCPUs (AMD EPYC).", "a search of a defect's sites and shapes, with the learned potential PET-MAD, 2 runs (560 to 576 atoms): 303 to 379 s each on 16 vCPUs (AMD EPYC, Intel Xeon).", "r²SCAN relaxation of the defect in the dipole's cell, with a search for lower electronic states, in our DFT code, 18 runs (560 atoms): 18 to 33 s each on one H100.", "relaxations with a learned potential, and not DFT, 8 runs (560 to 576 atoms): 6 to 11 s each on one shared H100.", "r²SCAN relaxation of the host after the guest has left, in the dipole's cell, with a search for lower electronic states, in our DFT code (560 atoms): 19 s on one H100.", "HSE06 single point of the defect in the dipole's cell, with a search for lower electronic states, in our DFT code, 3 runs (560 atoms): 29 to 32 s each on one H100.", "HSE06 single point of the host alone in the dipole's cell, with a search for lower electronic states, in our DFT code (560 atoms): 32 s on one H100.", "r²SCAN relaxation of carriers that the clean core traps, in the dipole's cell, with a search for lower electronic states, in our DFT code, 2 runs (560 atoms): 290 to 336 s each on 16 vCPUs (AMD EPYC).", "dielectric-dependent r²SCAN hybrid single point of the defect in the dipole's cell, with a search for lower electronic states, in our DFT code (560 atoms): 38 s on one H100.", "dielectric-dependent r²SCAN hybrid single point of the host alone in the dipole's cell, with a search for lower electronic states, in our DFT code (560 atoms): 39 s on one H200.", "r²SCAN relaxation of the host alone in the perfect supercell, with a search for lower electronic states, in our DFT code (576 atoms): 245 s on 16 vCPUs (AMD EPYC).", "r²SCAN relaxation of the defect in the perfect supercell, with a search for lower electronic states, in our DFT code, 9 runs (576 atoms): 18 to 31 s each on one H100.", "HSE06 single point of the defect in the perfect supercell, with a search for lower electronic states, in our DFT code, 3 runs (576 atoms): 29 to 31 s each on one H100.", "HSE06 single point of the host alone in the perfect supercell, with a search for lower electronic states, in our DFT code (576 atoms): 29 s on one H200.", "dielectric-dependent r²SCAN hybrid single point of the defect in the perfect supercell, with a search for lower electronic states, in our DFT code (576 atoms): 39 s on one H100.", "dielectric-dependent r²SCAN hybrid single point of the host alone in the perfect supercell, with a search for lower electronic states, in our DFT code (576 atoms): 36 s on one H200."]}